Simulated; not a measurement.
{"formula": "RuPt2Au", "space_group": "R-3m", "property": "plasma frequency and Fermi velocity", "method": {"name": "r²SCAN", "program": "The DFT code and BoltzTraP2 26.3.1", "known_error": "In our tests on 28 metals, its plasma frequencies missed the measured ones by 13% in the median and were mostly too high, most of all in the magnets Fe and FeSn, at 1.7 and 2.6 times the measured."}, "notes": ["BoltzTraP2 interpolated the bands from 338 irreducible k-points. The sums over the Fermi surface are at 300 K, without spin–orbit coupling. The plasma frequency is Drude's, unscreened. All electrons are taken to have one mean free path λ, which isn't calculated. Correlations that make electrons heavier are left out."], "structure": {"cell": {"a": 2.779, "c": 27.6}, "sites": [["Ru", "3a", 0, 0, 0], ["Pt", "6c", 0, 0, 0.2551], ["Au", "3b", 0, 0, 0.5]], "relaxed_in": "r²SCAN", "starting_structure": "a calculated one from the Alexandria database"}, "values": {"plasma_frequency_eV": 6.43, "rms_fermi_velocity_1e5_m_per_s": 4.77, "resistivity_times_mean_free_path_1e-16_ohm_m2": 6.57, "lowest_plasma_frequency_eV": 5.28, "highest_plasma_frequency_eV": 6.93, "resistivity_times_mean_free_path_along_best_axis_1e-16_ohm_m2": 5.62, "resistivity_times_mean_free_path_along_worst_axis_1e-16_ohm_m2": 9.9}, "ground_state": {"method": "r²SCAN", "program": "dft", "energy_above_hull_meV_per_atom": 81, "magnetic_order": "none"}, "notes_on_the_results": {"notes": ["The plasma frequency is 6.93 eV in the ab plane and 5.28 along c, with a root mean square of 6.43. On their own k-mesh, these sums have 1.07 states per eV and atom at the Fermi level.", "The resistivity times λ is 5.62 × 10⁻¹⁶ Ω m² in the ab plane and 9.90 along c, with a harmonic mean of 6.57."]}, "run_times": {"this_property": ["r²SCAN single point with band energies, 3 runs (4 atoms, 784 k-points): from 8 s (bands at 140 k-points) to 13 s (bands at 338 k-points) on 4 vCPUs (AMD EPYC), summing to 32 s.", "BoltzTraP2, band interpolation and Boltzmann transport, 2 runs (4 atoms, 10 bands): 14 s (140 irreducible k-points) and 17 s (338 irreducible k-points) on 4 vCPUs (Intel Xeon).", "Together these used 4.2 vCPU-minutes."]}}